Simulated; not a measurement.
{"formula": "InPuVCl6", "space_group": "P-31c", "property": "magnetic ground state among collinear orders", "method": {"name": "r²SCAN+U+rVV10 (U = 1 eV on V)", "program": "dft", "known_error": "On oxides and halides with a U in our tests, it told rightly whether a magnet has a net moment or is an antiferromagnet in 158 of 184, missed measured ordered moments by 0.3 μB on average, and gave an order to 10 of 11 that really have none."}, "notes": ["The moments are spins alone, and a site's is that within a sphere whose radius is about 0.4 of its atom's shortest bond.", "The values with spin–orbit coupling rest on a further run, with no atom moved and the spins started along c. All the others leave it out. A small change in an actinide's spin doesn't show that the coupling matters little.", "A partly filled 5f shell has several states in r²SCAN, and a calculation can end in one that is up to 0.1 eV per atom above the lowest, with another gap and another ranking of the magnetic orders.", "The moments on plutonium are the spins alone, without the orbital moment, which opposes the spin and is usually as large or larger. The real moments on plutonium, and their order, may be quite different, or they may vanish. With five 5f electrons plutonium's real moment is about 1 μB at most, and with six it is zero, so a larger spin here doesn't mean a larger real moment.", "r²SCAN puts the filled 5f levels of plutonium too high and the empty ones too low, so the real gap may be much wider than r²SCAN's, as it was by 1.5 to 2 eV in our tests of three dioxides.", "With spin–orbit coupling a gap in r²SCAN+U+rVV10 is usually too narrow, so it needn't be nearer the real one than the gap without."], "caution": "Some of these results are doubtful; see the notes after them.", "values": {"magnetic_order": "antiferromagnetic", "kind_of_order_is_decided_in_this_method": true, "net_moment_μB_per_formula_unit": 0.0, "site_moments_μB": {"Pu": [4.73, -4.73], "V": [2.48, -2.48]}, "with_spin_orbit": {"sizes_of_spin_moments_μB": {"Pu": 4.56, "V": 2.48}}, "without_it_on_the_same_k_points": {"sizes_of_spin_moments_μB": {"Pu": 4.73, "V": 2.48}}, "list_of_orders_from_another_structure_or_filling": [{"order": "the ground state's order (spins opposed in 1/3 of the Pu–V pairs at 3.86 Å and none at 6.87 Å)", "energy_meV_per_magnetic_atom": -31}, {"order": "spins opposed in 1/3 of the Pu–V pairs at 3.86 Å and half at 6.87 Å", "energy_meV_per_magnetic_atom": -31}, {"order": "spins opposed in 1/3 of the Pu–V pairs at 3.86 Å and all at 6.87 Å", "energy_meV_per_magnetic_atom": -31}, {"order": "spins opposed in 2/3 of the Pu–V pairs at 3.86 Å and all at 6.87 Å", "energy_meV_per_magnetic_atom": -25}, {"order": "parallel spins", "energy_meV_per_magnetic_atom": 0}, {"order": "Pu opposed to V (spins opposed in all of the Pu–V pairs at 3.86 Å and all at 6.87 Å)", "energy_meV_per_magnetic_atom": 111}]}, "structure": {"cell": {"a": 6.792, "c": 13.352}, "sites": [["In", "2b", 0, 0, 0], ["Pu", "2c", "1/3", "2/3", 0.25], ["V", "2d", "2/3", "1/3", 0.25], ["Cl", "12i", 0.0256, 0.379, 0.6402]], "relaxed_in": "r²SCAN+U+rVV10 (U = 1 eV on V)", "starting_structure": "a calculated one from the Alexandria database"}, "ground_state": {"method": "r²SCAN+U+rVV10", "program": "dft", "energy_above_hull_meV_per_atom": 66}, "notes_on_the_results": {"notes": ["By their coarse meshes of k-points, the list's energies can be several meV off.", "Spins are opposed in 1/3 of the Pu–V pairs at 3.92 Å. The spins form (100) layers 2.0 to 3.9 Å apart, two up and two down.", "This is the lowest state found from 13 collinear starts. The list's distances and energies, per Pu or V atom, are from rougher runs with fewer k-points, on the structure to which parallel spins first relaxed. With the two compared states relaxed and with the full k-points, this state lies 2.1 meV per Pu or V atom below parallel spins. The list leaves out further states, from −24 up. In the list, the state at +111 is a metal.", "Parallel spins gain 46 meV per Pu or V atom by a distortion that changes the crystal's symmetry, to which an opposed order led, and the comparison allows for that. Much of that gain may come from another filling of the f orbitals, and not from the atoms' moves.", "In its magnetic order, a distortion strains the crystal by up to 0.7% and shifts atoms by up to 0.03 Å, which is averaged out in the structure that is given.", "The list is from before parallel spins gained 46 meV per Pu or V atom, so its differences hold much of that gain, and aren't couplings of the spins.", "A run that starts from free atoms' orbitals, with high parallel spins, ends instead in a metal. That lies 19 meV per atom above the lowest state that a search of the orbitals finds, with both on a starting guess that a learned potential had relaxed and DFT hadn't.", "The ground state's band edges weren't searched for again with spin–orbit coupling, so its gap with that may be too wide."]}}